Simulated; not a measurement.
{"formula": "BaYCo4O7", "space_group": "Cmc2_1", "property": "electric field gradients and quadrupole couplings", "method": {"name": "r²SCAN+U (U = 2.3 eV on Co)", "program": "dft", "known_error": "In our tests on 74 crystals, none a known magnet or with a U, 83 quadrupole couplings lay typically 10% from the measured ones, but small ones can be far off, and in four salts with nearly degenerate d orbitals Fe's Mössbauer splittings were mostly 1.6 to 3 times too large."}, "notes": ["The gradients are for atoms at rest. Vzz is the tensor's principal value of largest size. A coupling is the size of eQVzz/h, for the isotope's tabulated quadrupole moment Q (Stone, IAEA, INDC(NDS)-0833, 2021). A site's number counts its element's sites in the structure's order.", "The gradients are those of the magnetic state, whose order, uneven filling of the orbitals or slight distortion can give a site a gradient or an asymmetry that the structure's symmetry forbids. Where it makes a site's atoms differ, the largest is given. An NQR line leaves out the hyperfine field of that order, which would split it.", "The remaining notes are on the crystal's structure and ground state.", "In our tests on oxides, the gap in r²SCAN with a U missed measured ones by 0.5 eV on average, and was about as often too wide as too narrow.", "r²SCAN+U can choose the wrong magnetic order, or give one to a crystal that really has none.", "With a U, an order of the d orbitals can distort a crystal far more than it really does."], "caution": "Some of these results are doubtful; see the notes after them.", "values": {"sites": {"Ba": {"Vzz_1e21_V_per_m2": -12.4, "asymmetry": 0.59, "isotope": "137Ba", "quadrupole_coupling_size_MHz": 71.0, "highest_NQR_line_MHz": 37.5}, "Y": {"Vzz_1e21_V_per_m2": 1.86, "asymmetry": 0.14}, "Co1": {"Vzz_1e21_V_per_m2": 4.74, "asymmetry": 0.31, "Vzz_axis": "at 61° to its shortest bond (to O)", "isotope": "59Co", "quadrupole_coupling_size_MHz": 48.1, "highest_NQR_line_MHz": 10.2}, "Co2": {"Vzz_1e21_V_per_m2": 16.2, "asymmetry": 0.06, "Vzz_axis": "at 49° to its shortest bond (to O)", "isotope": "59Co", "quadrupole_coupling_size_MHz": 164, "highest_NQR_line_MHz": 35.2}, "Co3": {"Vzz_1e21_V_per_m2": 3.06, "asymmetry": 0.41, "Vzz_axis": "at 46° to its shortest bond (to O)", "isotope": "59Co", "quadrupole_coupling_size_MHz": 31.0, "highest_NQR_line_MHz": 6.54}, "O1": {"Vzz_1e21_V_per_m2": -2.96, "asymmetry": 0.62, "isotope": "17O", "quadrupole_coupling_size_MHz": 1.83, "highest_NQR_line_MHz": 0.516}, "O2": {"Vzz_1e21_V_per_m2": -3.35, "asymmetry": 0.77, "isotope": "17O", "quadrupole_coupling_size_MHz": 2.07, "highest_NQR_line_MHz": 0.569}, "O3": {"Vzz_1e21_V_per_m2": -1.93, "asymmetry": 0.92, "isotope": "17O", "quadrupole_coupling_size_MHz": 1.2, "highest_NQR_line_MHz": 0.32}, "O4": {"Vzz_1e21_V_per_m2": 3.5, "asymmetry": 0.11, "isotope": "17O", "quadrupole_coupling_size_MHz": 2.16, "highest_NQR_line_MHz": 0.648}, "O5": {"Vzz_1e21_V_per_m2": 2.7, "asymmetry": 0.95, "isotope": "17O", "quadrupole_coupling_size_MHz": 1.67, "highest_NQR_line_MHz": 0.446}}}, "structure": {"cell": {"a": 6.335, "b": 10.946, "c": 10.29}, "sites": [["Ba", "4a", 0, 0.1832, 0], ["Y", "4a", 0, 0.1534, 0.3687], ["Co", "4a", 0, 0.3411, 0.6764], ["Co", "4a", 0, 0.4985, 0.4387], ["Co", "8b", 0.2457, 0.098, 0.6917], ["O", "4a", 0, 0.0327, 0.7811], ["O", "4a", 0, 0.3354, 0.4851], ["O", "4a", 0, 0.4923, 0.2555], ["O", "8b", 0.2299, 0.4118, 0.0014], ["O", "8b", 0.2351, 0.2286, 0.2298]], "relaxed_in": "r²SCAN+U (U = 2.3 eV on Co)", "starting_structure": "a measured one from the Crystallography Open Database"}, "ground_state": {"method": "r²SCAN+U", "program": "dft", "energy_above_hull_meV_per_atom": 7, "magnetic_order": "antiferromagnetic"}, "notes_on_the_results": {"notes": ["By Löwdin's projections, Co1's d orbitals hold 7.27 electrons, and dxy + dx²−y² − (dxz + dyz)/2 − dz² is +0.04, with z along the axis of Vzz; Co2's d orbitals hold 7.00 electrons, and dxy + dx²−y² − (dxz + dyz)/2 − dz² is +0.63, with z along the axis of Vzz; Co3's d orbitals hold 7.27 electrons, and dxy + dx²−y² − (dxz + dyz)/2 − dz² is +0.05, with z along the axis of Vzz. These counts move charge from anions to cations, so they compare only between sites with like neighbours, and to about 0.03 electron. A positive imbalance makes Vzz more positive, but uneven p orbitals, which aren't counted, often outweigh it.", "Where the asymmetry is near 1, Vzz's sign and axis say little.", "The remaining notes are on the crystal's structure and ground state.", "The crystal's relaxation began in space group P6_3mc with 26 atoms in the primitive cell, and didn't keep that symmetry.", "The electrons with a U may settle in several states, and this is the lowest that a search found in this cell."]}, "run_times": {"this_property": ["r²SCAN+U single point with electric field gradients (52 atoms, 54 k-points, spin-polarised): 2.3 min on 16 vCPUs (AMD EPYC).", "r²SCAN+U single point (52 atoms, 54 k-points, spin-polarised): 2.6 min on 16 vCPUs (AMD EPYC).", "Together these used 79 vCPU-minutes."]}}